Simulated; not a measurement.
{"material": "amorphous Sn₅₈In₃₁Ge₁₁ oxide", "nominal_atomic_percent": {"Ge": 3.87, "In": 10.9, "O": 64.85, "Sn": 20.39}, "how_its_cells_were_made": "The learned potential PET-MAD-S 1.6 cooled 6 melts of about 100 atoms (starting temperature 3500 to 4100 K) at 77 to 91 K/ps, with its pressure corrected to DFT's, to 45% of their starting temperature, and then to 300 K in a few ps. VASP, in r²SCAN+rVV10 without spin, then relaxed each glass's atoms and volume at 0 K. Springs kept the hot anions from pairing. So fast a quench leaves more disorder than a real glass has, and the composition may really crystallise or unmix.", "cell": "Number 5 of 6. One cell's values scatter about the glass's.", "atoms_in_the_cell": {"Ge": 4, "In": 10, "O": 63, "Sn": 20}, "structure": {"method": "A learned potential's quench, last relaxed in r²SCAN+rVV10 by our DFT code.", "cubic_cell_side_angstrom": 10.763, "positions_angstrom": {"Ge": [[5.77, 1.79, 2.63], [3.72, 7.77, 7.01], [9.09, 7.46, 2.07], [5.01, 5.25, 0.59]], "In": [[1.84, 5.01, 6.29], [2.78, 2.31, 0.61], [8.85, 10.68, 9.98], [4.74, 10.51, 5.04], [4.61, 3.98, 8.28], [7.6, 3.28, 9.97], [3.69, 10.18, 1.5], [8.55, 9.89, 3.94], [10.4, 4.77, 3.87], [5.6, 7.94, 2.53]], "O": [[8.89, 3.37, 7.07], [7.7, 8.47, 2.49], [2.8, 4.22, 4.21], [6.56, 6.73, 9.87], [9.68, 0.34, 2.36], [0.33, 1.6, 7.14], [10.66, 6.1, 6.01], [3.73, 4.17, 1.4], [1.51, 5.52, 0.27], [1.08, 6.37, 3.51], [2.32, 0.19, 7.89], [10.28, 8.59, 2.64], [2.83, 6.68, 5.77], [1.96, 0.86, 1.82], [10.21, 7.06, 8.49], [9.27, 2.89, 3.79], [8.09, 8.82, 10.33], [3.63, 6.86, 2.91], [0.95, 8.86, 5.33], [9.11, 4.79, 9.5], [0.88, 2.79, 10.32], [3.24, 5.48, 8.29], [8.03, 1.52, 0.22], [2.76, 3.18, 6.93], [6.11, 5.93, 1.79], [2.12, 9.22, 2.67], [4.08, 6.57, 0.03], [7.2, 0.78, 2.85], [1.7, 8.24, 10.64], [5.2, 8.94, 0.69], [6.47, 2.99, 8.22], [7.68, 1.48, 5.74], [0.09, 10.4, 10.57], [6.1, 0.0, 9.29], [0.09, 9.66, 7.71], [4.67, 1.43, 1.34], [5.67, 4.08, 10.28], [8.91, 3.76, 1.07], [5.05, 3.75, 6.08], [7.69, 4.62, 5.15], [6.33, 6.89, 4.33], [7.2, 8.81, 7.84], [7.98, 6.22, 7.45], [6.64, 3.35, 2.51], [8.85, 5.97, 3.08], [9.5, 6.61, 0.57], [3.45, 2.35, 9.27], [8.84, 8.28, 5.5], [10.16, 0.28, 5.08], [4.82, 9.74, 3.18], [5.13, 0.74, 6.92], [8.62, 0.73, 8.15], [3.02, 10.68, 10.29], [2.13, 7.86, 8.01], [3.54, 8.97, 5.68], [2.66, 0.85, 5.12], [0.37, 3.64, 5.41], [6.74, 9.72, 5.41], [5.26, 6.93, 6.96], [0.72, 4.06, 2.14], [4.36, 8.96, 8.42], [5.0, 1.74, 4.2], [0.74, 4.48, 8.13]], "Sn": [[10.58, 4.5, 0.32], [2.35, 7.88, 4.17], [4.21, 0.34, 8.7], [6.02, 8.67, 9.67], [6.99, 5.19, 3.44], [10.44, 8.0, 6.66], [8.65, 2.04, 2.11], [1.48, 9.61, 9.26], [7.07, 0.01, 7.22], [1.48, 2.61, 8.4], [1.15, 10.73, 6.16], [2.4, 5.27, 2.46], [6.99, 7.58, 6.18], [6.95, 3.24, 6.32], [9.74, 2.16, 5.66], [9.69, 5.12, 7.51], [0.57, 10.15, 1.8], [8.48, 6.96, 9.54], [3.52, 2.68, 5.15], [2.43, 6.65, 9.7]]}}, "density": {"method": "The volume that VASP's r²SCAN+rVV10 gave after the learned potential's quench.", "known_error": "It was 4% from the measured density (root mean square) in 45 oxide glasses and dense films.", "g_per_cm3": 6.42}, "thermal_conductivity": {"method": "Calculated by the harmonic theory of Allen and Feldman, in r²SCAN+rVV10 without spin, by our plane-wave PAW DFT code. That relaxed the cell's atoms again at its volume, to 0.003 eV/Å, and found its force constants by perturbation theory, at 500 eV and Γ. They were interpolated to 4×4×4 wavevectors, with the long-ranged forces of the Born charges. A mode's diffusivity sums its couplings to the others by the heat flux, and we gave that sum's delta function a Gaussian's standard deviation of 1.1 meV, which is four spacings of the lower half of the modes. The modes have Bose–Einstein statistics, and the structure is frozen at every temperature. Anharmonicity, the long free paths of sound waves, any electrons' heat and a film's interfaces are left out.", "known_error": "It usually reads low, and it failed its check on films. For about 55 bulk oxide glasses at room temperature, it gave a median 0.8 of the measured value, and 0.65 to 1.1 for eight in ten. About a quarter of those were measured as diffusivities, which we multiplied by our own heat capacities. For 19 oxide and nitride films the median was 0.8 too, but that range was 0.5 to 1.6, and it predicted the changes between one laboratory's films no better than assuming none. In–Zn and In–Ga–Zn oxides read 0.45 to 0.75, and no oxide of Hf or Zr could be checked. Other temperatures are nearly unchecked, and the cold values can be much lower still, as Si₃N₄'s was at 100 K.", "at_300_k_w_per_m_k": 0.75, "along_x_y_and_z_at_300_k_w_per_m_k": [0.77, 0.711, 0.769], "by_temperature_w_per_m_k": {"100 K": 0.429, "150 K": 0.559, "200 K": 0.647, "250 K": 0.707, "300 K": 0.75, "400 K": 0.802, "500 K": 0.831, "600 K": 0.848}}, "dielectric_response": {"method": "Perturbation theory in r²SCAN+rVV10 by our DFT code, on a shifted 2×2×2 mesh, with the ions' part from the harmonic modes at Γ. One soft mode can dominate that part in a cell.", "known_error": "These weren't themselves checked against measurements. In 356 oxide cells both constants were a median 2% above those of a method in VASP, whose static constant erred by about 25% against measured oxides. That one was 1.6 to 1.8 times too high for five of nine films with much La or Zr, and only 0.4 to 0.6 of the four highest measured constants, those of Nb₂O₅, SrTa₂O₆, LaLuO₃ and a bismuth borate.", "electronic_dielectric_constant": 4.22, "static_dielectric_constant": 14.7, "mean_born_charges_e": {"Ge": 3.66, "In": 3.42, "O": -2.05, "Sn": 4.02}}, "run_times": ["r²SCAN+rVV10 relaxation, perturbation theory with a field and Allen–Feldman sums in our DFT code (97 atoms): 598 s on 16 vCPUs (AMD EPYC)."]}